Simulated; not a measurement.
{"formula": "Ag7Zn2Al3", "space_group": "P2/m", "property": "electric field gradients and quadrupole couplings", "method": {"name": "r²SCAN", "program": "dft", "known_error": "In our tests on 74 crystals, 83 quadrupole couplings of various elements lay typically 10% from the measured ones, and within 25% four times in five, though small ones can be far off."}, "notes": ["The gradients are for atoms at rest. Vzz is the tensor's principal value of largest size. A coupling is the size of eQVzz/h, for the isotope's tabulated quadrupole moment Q (Stone, IAEA, INDC(NDS)-0833, 2021). A site's number counts its element's sites in the structure's order."], "caution": "Some of these results are doubtful; see the notes after them.", "values": {"sites": {"Ag1": {"Vzz_1e21_V_per_m2": -2.05, "asymmetry": 0.78}, "Ag2": {"Vzz_1e21_V_per_m2": null}, "Ag3": {"Vzz_1e21_V_per_m2": 1.68, "asymmetry": 0.99}, "Ag4": {"Vzz_1e21_V_per_m2": -4.43, "asymmetry": 0.99}, "Zn": {"Vzz_1e21_V_per_m2": -3.13, "asymmetry": 0.73, "isotope": "67Zn", "quadrupole_coupling_size_MHz": 9.23, "highest_NQR_line_MHz": 2.55}, "Al1": {"Vzz_1e21_V_per_m2": 1.32, "asymmetry": 0.71, "Vzz_axis": "at 87° to its shortest bond (to Ag)", "isotope": "27Al", "quadrupole_coupling_size_MHz": 4.67, "highest_NQR_line_MHz": 1.3}, "Al2": {"Vzz_1e21_V_per_m2": 0.95, "asymmetry": 0.81, "Vzz_axis": "along a", "isotope": "27Al", "quadrupole_coupling_size_MHz": 3.37, "highest_NQR_line_MHz": 0.921}}}, "structure": {"cell": {"a": 5.221, "b": 2.839, "c": 13.503, "beta": 96.02}, "sites": [["Ag", "1a", 0, 0, 0], ["Ag", "2m", 0.2905, 0, 0.835], ["Ag", "2n", 0.2264, 0.5, 0.1791], ["Ag", "2n", 0.2492, 0.5, 0.4915], ["Zn", "2n", 0.078, 0.5, 0.6736], ["Al", "1e", 0.5, 0.5, 0], ["Al", "2m", 0.4569, 0, 0.3416]], "relaxed_in": "r²SCAN", "starting_structure": "a calculated one from the Alexandria database"}, "ground_state": {"method": "r²SCAN", "program": "dft", "energy_above_hull_meV_per_atom": 75, "magnetic_order": "none"}, "notes_on_the_results": {"notes": ["In 10²¹ V/m², Vzz comes out as +0.86 (asymmetry 0.28) at Ag2. That isn't given as a value, since it changes much with the k-points.", "At Al1, a coarser mesh of k-points changes the gradient by 7%.", "By Löwdin's projections, Al1's p orbital along the axis of Vzz holds 0.91 electrons, and the two across it 0.92 each on average; Al2's p orbital along the axis of Vzz holds 1.01 electrons, and the two across it 0.92 each on average. These counts move charge from anions to cations, so they compare only between sites with like neighbours, and to about 0.03 electron. In our tests an imbalance of under 0.2 electron followed the gradient poorly.", "At Ag1, Ag3, Ag4 and Zn, a coarser mesh of k-points may change the gradient by up to a quarter, or by 0.04 × 10²¹ V/m² where it is small.", "Where the asymmetry is near 1, Vzz's sign and axis say little."]}, "run_times": {"this_property": ["r²SCAN single point with electric field gradients, 2 runs (12 atoms): 13 s (432 k-points) and 22 s (968 k-points) on 16 vCPUs (AMD EPYC).", "r²SCAN single point (12 atoms, 432 k-points): 17 s on 16 vCPUs (AMD EPYC).", "Together these used 14 vCPU-minutes."]}}